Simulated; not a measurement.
{"material": "amorphous Ta₇₅Ga₂₅ oxide", "family": "optical oxide films and glasses", "design": {"base": "Ta", "second": "Ga", "second_percent": 25, "third": null, "third_percent": 0, "fourth": null, "fourth_percent": 0}, "nominal_atomic_percent": {"Ga": 7.69, "O": 69.23, "Ta": 23.08}, "method": "One cell of this glass, which learned potentials quenched from the melt and DFT then relaxed. One cell's values scatter about the glass's. Springs kept the hot anions from pairing. So fast a quench leaves more disorder than a real glass has, and the composition may really crystallise or unmix. VASP then calculated the cells in r²SCAN+rVV10 at one k-point, without spin. A cell counts as relaxed if no force is over 0.15 eV/Å. A learned potential proposes how the ions follow a strain or a field, and directions in which it slides are pinned. That can leave one cell's modulus a fifth too high. The moduli are Voigt's averages, an upper bound. Neighbours are counted within 1.32 times the cation's usual distance to its three nearest anions, and their means are over the cations. The mean bond length averages each kind of bond's median. The formation energy is from the elements' crystals and molecules, whose runs had their own cutoff and k-meshes, with no correction. The electrons' responses are plain r²SCAN's. The spectrum is of independent electrons on a finer mesh, with the empty bands raised by HSE06's shift. Tauc's line is fitted where α is 30,000 to 200,000 per cm, and no gap is given where it ends well below the cells' lowest transitions. The index is at 633 nm, from ε∞ in a finite field, with that spectrum's dispersion.", "check_against_measurements": {"summary": "Against measurements on dense films and bulk glasses of oxides and oxynitrides, this method's mean error, and its root-mean-square error in a change, were: density 1% low and 5% (45 cases); Young's modulus 18% low and 21% (29 cases); index 1% high and 3% (34 cases); dielectric constant κ 3% low and 37% (76 cases); Tauc gap 13% low and 23% (31 cases, and 1 with no value). Over amorphous materials of all sorts, they were 1% high and 2% for 50 bond lengths, and 1% high and 13% for 53 coordination numbers. No formation energy or thermal conductivity was compared.", "properties": {"density": {"bar": "met", "least_change_taken_as_resolved": "12%"}, "Young's modulus": {"bar": "missed, with an error in a change of 21% (23% among films), against a bar of 11% and 64% for predicting no change", "least_change_taken_as_resolved": "26%"}, "refractive index": {"bar": "missed, with an error in a change of 4.1% among films, against a bar of 3.5% and 19% for predicting no change", "least_change_taken_as_resolved": "7%"}, "dielectric constant κ": {"bar": "missed, with an error in a change of 37% (45% among films), against a bar of 15% and 90% for predicting no change", "least_change_taken_as_resolved": "57%"}, "Tauc gap": {"bar": "missed, with an error in a change of 23%, against a bar of 9% and 39% for predicting no change", "least_change_taken_as_resolved": "26%"}, "mean bond length": {"bar": "missed, with an error in a change of 2.7% among films, against a bar of 2% and 22% for predicting no change", "least_change_taken_as_resolved": "4%"}, "mean coordination number": {"bar": "missed, with an error in a change of 13% (15% among films), against a bar of 10% and 69% for predicting no change", "least_change_taken_as_resolved": "17%"}}}, "atoms_in_the_cell": {"Ga": 8, "O": 72, "Ta": 24}, "density_g_per_cm3": 7.034, "youngs_modulus_gpa": 90.616, "mean_coordination": 5.312, "mean_bond_length_angstrom": 1.938, "formation_energy_ev_per_atom": -2.821, "static_dielectric_constant": 15.382, "refractive_index": 2.037, "tauc_gap_ev": 4.876, "bulk_modulus_gpa": 65.489, "shear_modulus_gpa": 35.693, "electronic_dielectric_constant": 3.993, "hse06_gap_between_levels_at_gamma_ev": 4.798, "failures": [], "structure_from_the_learned_potential": {"cubic_cell_side_angstrom": 11.387, "positions_angstrom": {"Ga": [[5.478, 3.187, 5.094], [9.927, 2.048, 6.693], [1.921, 11.073, 2.153], [7.633, 10.225, 3.014], [4.149, 1.202, 1.076], [0.887, 10.912, 4.697], [9.704, 4.692, 8.027], [9.882, 11.18, 10.504]], "O": [[10.87, 9.841, 4.937], [9.41, 0.292, 6.725], [6.015, 1.246, 1.173], [8.572, 6.072, 7.992], [6.971, 1.855, 10.002], [5.761, 7.391, 1.2], [10.472, 9.366, 8.101], [4.332, 5.846, 4.753], [8.647, 3.155, 7.647], [6.738, 4.139, 0.997], [8.662, 2.938, 2.907], [7.515, 6.377, 3.2], [1.464, 5.824, 4.466], [1.247, 6.533, 8.056], [1.883, 9.214, 7.044], [6.254, 1.584, 4.82], [6.268, 10.232, 10.425], [2.584, 4.897, 9.447], [3.834, 3.273, 4.322], [10.534, 9.666, 11.218], [8.793, 0.559, 0.37], [2.241, 10.074, 3.742], [8.725, 8.551, 6.378], [2.51, 4.792, 6.578], [11.348, 7.524, 6.253], [11.026, 7.698, 1.572], [10.907, 2.318, 1.563], [6.587, 6.641, 6.374], [1.472, 2.617, 10.591], [1.651, 9.132, 9.713], [5.451, 3.578, 6.928], [4.856, 5.796, 8.207], [9.204, 5.344, 1.7], [11.208, 0.675, 9.771], [4.6, 5.668, 11.09], [0.334, 0.396, 3.139], [4.129, 3.062, 0.629], [6.785, 1.261, 7.321], [10.097, 6.74, 3.955], [4.916, 3.187, 9.324], [10.785, 4.726, 6.476], [5.512, 8.162, 4.044], [8.519, 10.751, 9.303], [11.371, 2.388, 7.7], [6.949, 10.229, 6.796], [0.799, 4.77, 0.416], [6.51, 4.43, 4.137], [6.763, 7.619, 9.686], [1.635, 0.354, 6.086], [8.827, 0.185, 3.286], [3.557, 8.306, 2.4], [6.986, 10.066, 1.314], [6.924, 4.622, 9.392], [10.958, 4.689, 9.351], [2.086, 7.065, 0.091], [1.729, 3.742, 2.724], [4.05, 11.06, 2.314], [4.297, 8.637, 11.043], [3.627, 5.594, 2.179], [8.742, 8.77, 3.406], [11.383, 7.342, 10.032], [6.116, 10.552, 4.027], [1.803, 9.919, 0.722], [4.128, 9.865, 8.447], [10.326, 2.129, 4.902], [8.306, 7.894, 0.693], [2.24, 0.097, 8.77], [3.925, 0.241, 10.89], [4.177, 10.176, 5.499], [4.374, 0.802, 6.831], [2.284, 1.375, 1.485], [2.683, 2.609, 8.074]], "Ta": [[6.741, 2.754, 8.33], [9.949, 8.282, 5.049], [0.555, 8.564, 0.137], [8.731, 10.216, 7.536], [5.338, 4.025, 11.031], [3.815, 7.089, 0.978], [9.287, 7.182, 2.199], [6.059, 6.497, 4.619], [1.161, 2.974, 1.094], [7.717, 4.466, 2.525], [0.659, 8.393, 8.167], [6.719, 6.265, 8.382], [2.949, 4.812, 3.744], [0.971, 5.603, 10.138], [6.617, 8.55, 0.026], [5.857, 0.087, 5.862], [10.034, 1.534, 3.192], [3.402, 10.045, 10.121], [1.165, 1.722, 8.977], [0.871, 5.767, 6.258], [2.996, 10.896, 7.076], [3.658, 4.219, 8.0], [7.003, 0.38, 11.282], [4.266, 9.675, 3.593]]}}, "structure_relaxed_by_dft": {"cubic_cell_side_angstrom": 11.263, "positions_angstrom": {"Ga": [[5.614, 3.034, 4.971], [9.555, 1.891, 6.663], [1.932, 10.9, 2.261], [7.497, 10.108, 2.938], [4.097, 1.34, 1.409], [0.832, 10.812, 4.823], [9.709, 4.412, 7.908], [9.602, 10.928, 10.25]], "O": [[10.542, 9.913, 4.986], [9.071, 0.188, 6.941], [5.961, 1.369, 1.546], [8.455, 5.758, 8.02], [6.479, 2.084, 10.184], [5.791, 7.223, 1.131], [10.544, 9.243, 7.875], [4.406, 5.781, 4.65], [8.267, 3.033, 7.537], [6.53, 4.098, 0.993], [8.668, 2.961, 2.844], [7.548, 6.33, 3.089], [1.458, 5.888, 4.233], [1.392, 6.462, 7.817], [2.059, 9.251, 6.91], [6.638, 1.531, 5.119], [5.992, 10.161, 10.214], [2.533, 4.815, 9.283], [4.025, 3.102, 4.094], [10.667, 9.854, 11.226], [8.401, 0.547, 0.032], [2.161, 9.874, 3.893], [8.702, 8.15, 6.296], [2.554, 4.639, 6.086], [0.172, 7.591, 6.016], [11.005, 7.658, 1.398], [10.828, 2.292, 1.541], [6.598, 6.506, 6.304], [1.211, 2.478, 10.434], [1.903, 9.106, 9.576], [5.378, 3.462, 6.811], [4.708, 5.71, 7.981], [9.113, 5.34, 1.45], [10.824, 0.526, 9.253], [4.502, 5.575, 10.939], [0.38, 0.388, 3.195], [3.851, 3.087, 0.655], [6.428, 0.919, 7.701], [10.137, 6.71, 3.758], [4.579, 3.101, 9.106], [10.609, 4.838, 6.27], [5.607, 8.126, 4.015], [8.41, 9.829, 9.31], [10.812, 2.679, 7.745], [6.871, 9.861, 6.694], [0.933, 4.739, 0.442], [6.591, 4.377, 4.089], [6.648, 7.519, 9.486], [1.381, 0.472, 6.287], [8.733, 0.182, 2.958], [3.59, 8.228, 2.429], [6.675, 9.978, 1.29], [6.63, 4.501, 9.348], [10.837, 4.803, 9.319], [2.132, 7.016, 0.075], [1.698, 3.6, 2.847], [3.941, 11.034, 2.547], [4.326, 8.524, 10.949], [3.549, 5.502, 2.222], [8.681, 8.702, 3.298], [0.137, 7.426, 9.81], [6.054, 10.528, 4.029], [2.059, 9.86, 0.72], [4.234, 10.031, 8.321], [10.108, 1.946, 4.93], [8.271, 7.976, 0.595], [2.343, 0.288, 8.857], [4.244, 0.381, 11.023], [4.184, 10.03, 5.591], [4.244, 0.986, 6.457], [2.215, 1.305, 1.476], [2.303, 2.682, 7.776]], "Ta": [[6.467, 2.64, 8.283], [9.895, 8.196, 4.905], [0.744, 8.621, 0.053], [8.642, 9.771, 7.481], [5.18, 3.891, 10.871], [3.835, 6.954, 1.027], [9.281, 7.146, 2.026], [6.128, 6.415, 4.532], [1.226, 2.954, 1.126], [7.684, 4.444, 2.393], [0.874, 8.336, 8.015], [6.629, 6.103, 8.258], [2.959, 4.674, 3.846], [1.034, 5.626, 10.056], [6.528, 8.466, 11.187], [5.862, 0.009, 5.93], [9.954, 1.5, 3.146], [3.674, 10.098, 10.08], [0.935, 1.731, 8.794], [0.887, 5.77, 6.016], [2.965, 10.995, 7.088], [3.535, 4.166, 7.775], [6.549, 0.447, 0.034], [4.233, 9.549, 3.706]]}}, "run_times": ["melt and quench on the learned potential PET-MAD-S 1.6 (with VASP's single points, to correct its pressure), 6 runs (104 atoms): 10,879 to 11,952 s each on 4 vCPUs (AMD EPYC).", "r²SCAN+rVV10 relaxation in VASP, 6 runs (104 atoms): 1,094 to 8,450 s each on 16 vCPUs (AMD EPYC, Intel Xeon).", "r²SCAN response to a field in VASP, 4 runs (104 atoms): 1,644 to 2,389 s each on 16 vCPUs (AMD EPYC, Intel Xeon).", "r²SCAN+rVV10 force constants in VASP, 4 runs (104 atoms): 1,103 to 1,716 s each on 16 vCPUs (AMD EPYC).", "r²SCAN+rVV10 elastic constants in VASP, 6 runs (104 atoms): 1,791 to 3,433 s each on 16 vCPUs (AMD EPYC, Intel Xeon).", "HSE06 levels in VASP, 4 runs (104 atoms): 375 to 456 s each on 16 vCPUs (AMD EPYC, Intel Xeon).", "r²SCAN optical spectrum in VASP, 4 runs (104 atoms): 684 to 1,436 s each on 16 vCPUs (AMD EPYC)."]}